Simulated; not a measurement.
{"formula": "Ag2BiGeTe4", "space_group": "I-42m", "property": "electric field gradients and quadrupole couplings", "method": {"name": "r²SCAN+rVV10", "program": "dft", "known_error": "In our tests on 74 crystals, 83 quadrupole couplings of various elements lay typically 10% from the measured ones, and within 25% four times in five, though small ones can be far off."}, "notes": ["The gradients are for atoms at rest. Vzz is the tensor's principal value of largest size. A coupling is the size of eQVzz/h, for the isotope's tabulated quadrupole moment Q (Stone, IAEA, INDC(NDS)-0833, 2021, and for Bi arXiv:2503.19488). The gradients are calculated with harder PAW data than usual, which can change the gradients at elements other than Bi by about a tenth.", "Spin–orbit coupling is left out, which can move the gradients at and beside Bi and Te. In our tests it moved some heavy elements' by next to nothing, and Bi's in Bi₂Se₃ by over half."], "caution": "Some of these results are doubtful; see the notes after them.", "values": {"sites": {"Ag": {"Vzz_1e21_V_per_m2": 2.52, "asymmetry": 0.0}, "Bi": {"Vzz_1e21_V_per_m2": -61.9, "asymmetry": 0.0, "Vzz_axis": "along c", "isotope": "209Bi", "quadrupole_coupling_size_MHz": 632, "highest_NQR_line_MHz": 105}, "Ge": {"Vzz_1e21_V_per_m2": -2.7, "asymmetry": 0.0, "isotope": "73Ge", "quadrupole_coupling_size_MHz": 12.8, "highest_NQR_line_MHz": 2.14}, "Te": {"Vzz_1e21_V_per_m2": 42.5, "asymmetry": 0.36}}}, "structure": {"cell": {"a": 6.857, "c": 11.338}, "sites": [["Ag", "4d", 0, 0.5, 0.25], ["Bi", "2a", 0, 0, 0], ["Ge", "2b", 0, 0, 0.5], ["Te", "8i", 0.2239, 0.2239, 0.3694]], "relaxed_in": "r²SCAN+rVV10", "starting_structure": "a calculated one from the Alexandria database"}, "ground_state": {"method": "r²SCAN+rVV10", "program": "dft", "energy_above_hull_meV_per_atom": 135, "magnetic_order": "none"}, "notes_on_the_results": {"notes": ["By Löwdin's projections, Bi's p orbital along the axis of Vzz holds 1.08 electrons, and the two across it 0.82 each on average. These counts move charge from anions to cations, so they compare only between sites with like neighbours, and to about 0.03 electron. In our tests such counts followed large changes of a gradient, but not always those of about 10%.", "At Ag, Ge and Te, a coarser mesh of k-points may change the gradient by up to a quarter, or by 0.04 × 10²¹ V/m² where it is small."]}, "run_times": {"this_property": ["r²SCAN+rVV10 single point with electric field gradients, 2 runs (8 atoms, 800 eV cutoff): 53 s (800 k-points) and 70 s (1,600 k-points) on 16 vCPUs (AMD EPYC).", "r²SCAN+rVV10 single point (8 atoms, 300 k-points): 47 s on 4 vCPUs (AMD EPYC).", "Together these used 36 vCPU-minutes."]}}